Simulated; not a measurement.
{"formula": "Bi2OS2", "space_group": "P4/nmm", "property": "surface energy and band edges", "of": {"face": "(0 0 1)", "termination": "S, with Bi at 0.36 Å beneath it as cut"}, "method": {"name": "r²SCAN+rVV10 on a slab, with HSE06 for the band edges that are marked so", "program": "dft", "known_error": "In our tests on ten faces, ionisation energies were on average 0.4 eV off in HSE06 and 0.8 in r²SCAN, and up to 1.1 and 1.7 too low (MgO), and seven faces' affinities 0.3 and 0.4 eV off on average, and up to 0.9 and 1.2; the surface energy is untested."}, "notes": ["The band edges are the crystal's own, and leave out the face's states in the gap.", "Layers, chains or molecules can stay where the learned potential left them, with forces under the limit, so the outer atoms' moves are unsure.", "The cut breaks only long contacts, 12.8 Bi–S (3.35 Å) per nm², for the two new faces together.", "The slab is bare and stoichiometric. A learned potential (PET-OMat) chose its cut and starting positions, from which r²SCAN+rVV10 relaxed it, with its middle held. A reconstruction may have been missed.", "The remaining notes are on the crystal's structure and ground state.", "The ground state's two gaps alone don't show whether spin–orbit coupling has inverted the bands.", "Without spin–orbit coupling, the gap in r²SCAN+rVV10 of a compound of Pb, Bi or Po can be far wider than the real one, as it is in PbTe and Bi₂Te₃.", "With spin–orbit coupling a gap in r²SCAN+rVV10 is usually too narrow, unless the bands are inverted, so it needn't be nearer the real one than the gap without."], "caution": "Some of these results are doubtful; see the notes after them.", "structure": {"origin_choice": 2, "cell": {"a": 3.948, "c": 13.913}, "sites": [["Bi", "2c", 0.25, 0.25, 0.0898], ["Bi", "2c", 0.25, 0.25, 0.6331], ["O", "2a", 0.75, 0.25, 0], ["S", "2c", 0.25, 0.25, 0.3924], ["S", "2c", 0.25, 0.25, 0.8129]], "relaxed_in": "r²SCAN+rVV10", "starting_structure": "a calculated one from the Materials Project", "slab": {"atoms": 20, "thickness_A": 27.8, "surface_cell": {"a": 3.95, "b": 3.95, "gamma": 90.0}}}, "values": {"surface_energy_J_per_m2": 0.3, "ionisation_energy_eV": 5.3, "electron_affinity_eV": 4.22, "ionisation_energy_hse06_eV": 5.42, "electron_affinity_hse06_eV": 4.14, "gap_at_face_eV": 0.91, "filled_surface_states_above_valence_top_eV": 0.18, "tensile_surface_stress_averaged_over_directions_N_per_m": 0.3, "outer_atoms_move_out_from_slab_middle_A": {"S": -0.04}}, "ground_state": {"method": "r²SCAN+rVV10", "program": "dft", "energy_above_hull_meV_per_atom": 0, "magnetic_order": "none"}, "notes_on_the_results": {"notes": ["The values leave out spin–orbit coupling, which takes the crystal's gap from 1.08 to 0.49 eV, and can move both band edges. If it inverts the bands, the real face may have states that cross the gap."]}, "run_times": {"this_property": ["The learned potential PET-OMat, first guess at the structure, which DFT may not use (10 atoms): 10 s on 4 vCPUs (Intel Xeon).", "The learned potential PET-OMat, screening and relaxations of candidate slabs, 3 runs (at most 128 atoms): from 21 s (1 face) to 3.0 min (14 faces) on 16 vCPUs (Intel Xeon), summing to 4.2 min.", "r²SCAN+rVV10 relaxation in a fixed cell (10 atoms, 25 k-points, cell with vacuum, 6 steps): 2.5 min on 4 vCPUs (Intel Xeon).", "r²SCAN+rVV10 relaxation in a fixed cell, 5 runs (cell with vacuum): from 11 s (20 atoms, 25 k-points, 2 steps) to 7.3 min (30 atoms, 10 k-points, 12 steps) on 16 vCPUs, summing to 18 min.", "r²SCAN+rVV10 single point, 7 runs: from 17 s (10 atoms, 216 k-points) to 45 s (10 atoms, 84 k-points) on 4 vCPUs, summing to 3.2 min.", "r²SCAN+rVV10 single point, 6 runs (cell with vacuum): from 27 s (30 atoms, 10 k-points) to 2.1 min (50 atoms, 16 k-points) on 16 vCPUs, summing to 7.4 min.", "r²SCAN+rVV10 single point with band energies, 3 runs (cell with vacuum): from 24 s (20 atoms, 36 k-points, bands at 23 k-points) to 3.4 min (50 atoms, 24 k-points, bands at 21 k-points) on 16 vCPUs (AMD EPYC), summing to 5.2 min.", "r²SCAN+rVV10 single point with band energies, 2 runs (10 atoms, bands at 1 k-point): 27 s (98 k-points) and 31 s (36 k-points) on 4 vCPUs (Intel Xeon).", "HSE06 single point with band energies (10 atoms, 98 k-points, bands at 2 k-points): 62 s on 16 vCPUs (Intel Xeon).", "HSE06 single point, 3 runs (cell with vacuum): from 31 s (10 atoms, 16 k-points) to 9.7 min (30 atoms, 10 k-points) on 16 vCPUs (AMD EPYC), summing to 15 min.", "Together these used 14 vCPU-hours.", "These runs were for 3 cuts of its faces together."]}}